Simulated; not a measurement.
{"formula": "Sr2Ca2In2N", "space_group": "I4_1/amd", "property": "optical response and colour of a metal", "method": {"name": "r²SCAN", "program": "dft", "known_error": "In our tests on 21 metals, its reflectance near 633 nm missed the measured one by 4 percentage points in the median, but by 19 to 28 in copper, TiN and AuAl₂, and in an earlier test by 38 in VN."}, "notes": ["The spectrum is that of independent particles, without local fields or spin–orbit coupling. The free electrons' damping isn't calculated, but taken as 0.1 eV. The transitions between bands are smeared by 0.1 eV, and their lifetimes, which would smooth peaks and dips, are left out.", "A reflectance is a flat surface's at normal incidence, and the colour is that of its mirror reflection in daylight. They and ε are means over polarisations. The film is free-standing and has that mean ε, and the sunlight is AM1.5G. The sphere is far smaller than the wavelength, and a value for a range is a mean over photon energy. The dip is the lowest clear local minimum from 390 to 750 nm, and its place is only rough.", "The lowest plasmon is taken as the first energy at which ε₁ rises through zero with an ε₂ under 2, or under 5 if that zero is sharp. The strongest peak of energy loss can lie far higher."], "structure": {"origin_choice": 2, "cell": {"a": 5.199, "c": 28.493}, "sites": [["Sr", "8e", 0, 0.25, 0.1266], ["Ca", "8e", 0, 0.25, 0.7928], ["In", "8e", 0, 0.25, 0.2829], ["N", "4a", 0, 0.75, 0.125]], "relaxed_in": "r²SCAN", "starting_structure": "a calculated one, made by putting other elements into a structure from the Materials Project or the Crystallography Open Database and relaxing it with the learned potential PET-OMat"}, "values": {"unscreened_plasma_energy_of_free_electrons_eV": 2.31, "least_unscreened_plasma_energy_over_polarisations_eV": 1.61, "polarisation_of_plasmon_and_onset": "across c", "lowest_plasmon_eV": 7.03, "interband_onset_eV": null, "reflectance_percent": {"450 nm": 47, "550 nm": 43, "633 nm": 47, "650 nm": 47}, "permittivity_at_633_nm": {"ε1": 2.9, "ε2": 15}, "dip_in_reflectance": {"wavelength_nm": 550, "reflectance_percent": 43}, "interband_ε2": {"0.5 eV": 2.3, "0.75 eV": 5.4, "1 eV": 7.5, "1.25 eV": 12, "1.5 eV": 18, "2 eV": 15, "3 eV": 11, "5 eV": 4.4}, "colour_CIELAB": {"L*": 73, "a*": 1, "b*": -2, "C*": 3}, "sunlight_absorbed_by_an_opaque_piece_percent": 55, "daylight_through_a_10_nm_film_percent": 31, "width_of_hyperbolic_range_eV": 0.06, "absorption_of_a_small_sphere_in_water_um2_per_um3": {"400 to 700 nm": 18, "700 to 1350 nm": 4.0}, "mean_interband_ε2_from_800_to_2500_nm": 9.4}, "ground_state": {"method": "r²SCAN", "program": "dft", "energy_above_hull_meV_per_atom": 10, "magnetic_order": "none"}, "notes_on_the_results": {"notes": ["The free electrons' plasma energy is 2.31 eV (2.6 across c and 1.6 along c). The plasmon is given for light polarised across c, where the crystal conducts best. That polarisation's ε₁ first rises through zero at 0.59 eV, but with an ε₂ of 6.3 that is too damped to count as a plasmon. The lowest zero that is sharp, or has little loss, is the plasmon at 7.03 eV. By axis, the lowest plasmons are: 7.03 eV (a zero at 0.59 eV is too damped) across c and none under 8 eV (a zero at 0.38 eV is too damped) along c.", "Up to 8 eV, the mean ε₂ of the transitions between bands has local peaks of 24 at 1.7 eV and 17 at 2.4 eV. For light polarised across c, the ε₂ of the transitions between bands is already over 1 at 0.3 eV, the lowest energy that is looked at, so no onset is given. A clear window, in which it stays under 1 just above the plasmon, is looked for only where the plasmon lies under 5 eV.", "At 633 nm, depending on the polarisation, it reflects 49% across c and 42% along c, a contrast of 7 points.", "The absorption of a small sphere of it in water has no strong, clear peak between 0.5 and 5 eV, but rises to 106 μm² per μm³ by 5 eV. The sphere's plasmon needs ε₁ near −3.5 and a small ε₂.", "From 0.45 eV to 0.51 eV the crystal is hyperbolic: ε₁ is negative for one polarisation and positive for another, and in both larger in size than ε₂. The loss matters least at 0.47 eV, where ε is −13 + 8.8i across c and 6.2 + 4.3i along c. Its lower end is set by the positive ε₁, and just beyond it ε is 4.5 + 5.0i along c. Its upper end is set by the negative ε₁, and just beyond it ε is −6.5 + 7.2i across c."]}, "run_times": {"this_property": ["r²SCAN single point with independent-particle optics (14 atoms, 144 k-points, 217 bands, k·p interpolation between the k-points): 2.4 min on 4 vCPUs (AMD EPYC)."]}}